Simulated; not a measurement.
{"formula": "Mn2Co4Sn2C", "space_group": "I4/mmm", "property": "altermagnetism and spin splitting", "method": {"name": "r²SCAN", "program": "dft", "known_error": "Its classing of a given order agreed with a second analysis for all 137 antiferromagnets in our tests, so it is as sure as the calculated order and structure."}, "notes": ["These values belong to the calculated collinear order, which may well not be the real one, and another order would have others.", "In the calculated order, spins are parallel out to 2.71 Å, and opposed in all of the Co–Mn pairs at 2.80 Å and in none of the Mn–Mn pairs at 2.93 Å. The real crystal's pattern can be another.", "The values leave out spin–orbit coupling.", "The remaining notes are on the crystal's structure and ground state.", "r²SCAN puts the magnetic metals Cr, Fe and Co too low in energy beside many of their compounds, so one that has been made can seem unstable, most of all where that element is among its competing phases.", "r²SCAN can give a metal moments that are too large, or that the real one lacks, and can choose the wrong order."], "caution": "The crystal's structure or ground state is in some doubt; see the notes after the results.", "values": {"is_altermagnet": false, "largest_spin_moment_within_a_sphere_μB": 3.12, "best_other_order_less_best_altermagnet_meV_per_magnetic_atom": -207}, "structure": {"cell": {"a": 5.678, "c": 7.011}, "sites": [["Mn", "4e", 0, 0, 0.291], ["Co", "8h", 0.2388, 0.2388, 0], ["Sn", "4d", 0, 0.5, 0.25], ["C", "2a", 0, 0, 0]], "relaxed_in": "r²SCAN", "starting_structure": "a calculated one from the Alexandria database"}, "ground_state": {"method": "r²SCAN", "program": "dft", "energy_above_hull_meV_per_atom": 101, "magnetic_order": "antiferromagnetic", "kind_of_order_is_decided_in_this_method": false}, "notes_on_the_results": {"notes": ["It isn't an altermagnet, since a translation takes one spin's atoms to the other's, which makes the two spins' bands the same at every k-point. Of the orders that were searched, the best altermagnet lies 207 meV per Mn or Co atom higher. That compares the best order of each sort on the structure and k-points of the search's rougher runs, and so leaves out what each gains by relaxing.", "The remaining notes are on the crystal's structure and ground state.", "The magnetic order is undecided, since the lowest states are too close to rank with confidence."]}}